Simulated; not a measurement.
{"formula": "C20H23N3O7", "space_group": "P1", "property": "effective masses", "method": {"name": "r²SCAN+rVV10 without spin–orbit coupling or phonons, as the bare bands' conductivity masses, averaged over each edge's carriers at 300 K", "program": "The DFT code and BoltzTraP2 26.3.1"}, "notes": ["A carrier's mass is the harmonic mean over directions.", "The distance to the next band is the least at one k-point, among the states within 0.1 eV of the edge.", "A density-of-states mass gives the effective density of states at 300 K, and can lie under the conductivity mass where a band isn't parabolic.", "Values are capped at 50 mₑ. A heavier mass is only rough, and the interpolation's noise can make it far too light.", "Coordinates of k are in the reciprocal axes of the conventional cell.", "The remaining notes are on the crystal's structure and ground state.", "In a crystal of molecules, the gap in r²SCAN+rVV10 was typically 35 to 45% narrower than by G₀W₀ in our tests."], "values": {"electron_mass_mₑ": 5.8, "electron_masses_by_direction_mₑ": {"at 21° from a": 3.5, "at 8° from [10−1]": 4.5, "normal to the ac plane": "over 50"}, "electron_density_of_states_mass_mₑ": 5.7, "effective_density_of_conduction_states_at_300_K_per_cm3": 3.4e+20, "conduction_bottom_at": "zone-boundary point k = (0.5, 0.5, 0.5)", "distance_to_the_next_conduction_band_eV": 0.63, "hole_mass_mₑ": 16, "hole_masses_by_direction_mₑ": {"at 6° from [110]": 8.5, "at 3° from [1−10]": 15, "at 2° from the normal to the ab plane": "over 50"}, "hole_density_of_states_mass_mₑ": 8.9, "effective_density_of_valence_states_at_300_K_per_cm3": 6.6e+20, "valence_top_at": "zone-boundary point k = (0.5, 0, 0.5)", "distance_to_the_next_valence_band_eV": 0.52}, "structure": {"cell": {"a": 6.68, "b": 7.647, "c": 9.559, "alpha": 85.49, "beta": 82.17, "gamma": 72.52}, "sites": [["C", "1a", 0, 0, 0], ["C", "1a", 0.0061, 0.0704, 0.1441], ["C", "1a", 0.1441, 0.0821, 0.6253], ["C", "1a", 0.1744, 0.0434, 0.8929], ["C", "1a", 0.1826, 0.9785, 0.7486], ["C", "1a", 0.2373, 0.7911, 0.5627], ["C", "1a", 0.2409, 0.7911, 0.7109], ["C", "1a", 0.2913, 0.6294, 0.4905], ["C", "1a", 0.297, 0.624, 0.7878], ["C", "1a", 0.3202, 0.4106, 0.1238], ["C", "1a", 0.3473, 0.4657, 0.5696], ["C", "1a", 0.3496, 0.4626, 0.7164], ["C", "1a", 0.3952, 0.2672, 0.2389], ["C", "1a", 0.7065, 0.9714, 0.5889], ["C", "1a", 0.7238, 0.8742, 0.4685], ["C", "1a", 0.7607, 0.7106, 0.7307], ["C", "1a", 0.7681, 0.6844, 0.4831], ["C", "1a", 0.7691, 0.6191, 0.8739], ["C", "1a", 0.7872, 0.6012, 0.6168], ["C", "1a", 0.7925, 0.5728, 0.3572], ["H", "1a", 0.0211, 0.8529, 0.0102], ["H", "1a", 0.0976, 0.2292, 0.6082], ["H", "1a", 0.148, 0.1918, 0.8884], ["H", "1a", 0.1531, 0.0078, 0.4111], ["H", "1a", 0.2472, 0.5462, 0.1676], ["H", "1a", 0.2033, 0.378, 0.069], ["H", "1a", 0.2905, 0.6326, 0.377], ["H", "1a", 0.2633, 0.2604, 0.3185], ["H", "1a", 0.3017, 0.6209, 0.9008], ["H", "1a", 0.3249, 0.9786, 0.9353], ["H", "1a", 0.3901, 0.3372, 0.5169], ["H", "1a", 0.3943, 0.3313, 0.7742], ["H", "1a", 0.386, 0.0269, 0.187], ["H", "1a", 0.4552, 0.4191, 0.0478], ["H", "1a", 0.5134, 0.3019, 0.2906], ["H", "1a", 0.68, 0.119, 0.5808], ["H", "1a", 0.6709, 0.0844, 0.0334], ["H", "1a", 0.703, 0.9435, 0.3658], ["H", "1a", 0.7336, 0.6677, 0.0718], ["H", "1a", 0.7773, 0.2248, 0.9252], ["H", "1a", 0.7688, 0.023, 0.865], ["H", "1a", 0.8157, 0.4551, 0.634], ["H", "1a", 0.8731, 0.3199, 0.2913], ["O", "1a", 0.1468, 0.9763, 0.2164], ["O", "1a", 0.495, 0.0893, 0.1833], ["O", "1a", 0.7196, 0.734, 0.978], ["O", "1a", 0.7488, 0.6477, 0.2424], ["O", "1a", 0.8149, 0.4528, 0.8913], ["O", "1a", 0.8625, 0.3961, 0.3825], ["O", "1a", 0.8725, 0.2219, 0.1746], ["N", "1a", 0.1783, 0.9701, 0.5137], ["N", "1a", 0.7237, 0.8932, 0.718], ["N", "1a", 0.7898, 0.0892, 0.951]], "relaxed_in": "r²SCAN+rVV10", "starting_structure": "a measured one from the Crystallography Open Database"}, "ground_state": {"method": "r²SCAN+rVV10", "program": "dft", "energy_above_hull_meV_per_atom": 160, "magnetic_order": "none"}, "notes_on_the_results": {"notes": ["Electrons, whose edge lies at the zone-boundary point k = (0.5, 0.5, 0.5): 3.47 mₑ at 21° from a, 4.53 at 8° from [10−1] and 97 normal to the ac plane, with a harmonic mean of 5.78. Their density-of-states mass, with all bands and valleys, is 5.73 mₑ. At the edge's own wavevector, the next band lies 0.82 eV higher. Among the states within 0.1 eV of the edge, that vertical distance falls to about 0.63 eV.", "Holes, whose edge lies at the zone-boundary point k = (0.5, 0, 0.5): 8.48 mₑ at 6° from [110], 15.1 at 3° from [1−10] and 250 at 2° from the normal to the ab plane, with a harmonic mean of 16.0. Their density-of-states mass, with all bands and valleys, is 8.86 mₑ. At the edge's own wavevector, the next band lies 0.56 eV lower. Among the states within 0.1 eV of the edge, that vertical distance falls to about 0.52 eV.", "The remaining notes are on the crystal's structure and ground state.", "Its volume ends 6% smaller than in the measured structure from which it began. The calculation leaves out thermal and zero-point expansion."], "on_the_method": {"known_error": "We have no test on crystals of molecules or on bands as narrow as its electrons' and holes', whose masses depend strongly on the functional, and whose real carriers often hop as small polarons."}}, "run_times": {"this_property": ["r²SCAN+rVV10 single point with band energies, 4 runs (53 atoms, 24 k-points): from 39 s (bands at 61 k-points) to 2.3 min (bands at 320 k-points) on 16 vCPUs (Intel Xeon), summing to 6.6 min.", "BoltzTraP2, band interpolation and Boltzmann transport (53 atoms, 2 bands, 311 irreducible k-points): 2 s on 4 vCPUs (Intel Xeon).", "Together these used 1.8 vCPU-hours."]}}